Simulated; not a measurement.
{"formula": "BaBi2B4O10", "space_group": "P2_1/c", "property": "point defect", "of": {"defect": "interstitial H"}, "method": {"name": "HSE06 supercell at one k-point, with the atoms held where r²SCAN left them after a search in PBEsol, and corrected for its size", "program": "VASP 6.6.1, with our DFT code for the band gap and the permittivities, and pydefect 0.10.1 for the correction", "known_error": "Hydrogen's levels were 0.09 eV from measured ones on average in eight semiconductors, though in wide gaps it came out deep where a shallow state is also seen."}, "notes": ["Charges from +1 to −1 were calculated, in a supercell of 136 atoms whose images lie 12.0 Å apart. There, at one mean-value k-point, away from Γ, VASP relaxed ten defect structures with PBEsol, and then, with r²SCAN, the best at each charge that the defect held. A relaxation stops, often at its first step in the second functional, once it is predicted to gain under 4 meV more in the first or 8 meV in the second, and that gain is counted. One that runs out of steps may have up to 50 meV left. The size correction (after Kumagai and Oba) uses a static permittivity of 11.1 to 16.0 by axis.", "Only its likeliest places were calculated, so a lower one may have been missed. Only the nearest neighbours are listed, so longer bonds may be left out.", "In such a compound of Bi, HSE06's gap may be too wide as well as too narrow, and the levels' depths err with it.", "The remaining notes are on the crystal's structure and ground state.", "With spin–orbit coupling a gap in r²SCAN is usually too narrow, so it needn't be nearer the real one than the gap without."], "caution": "The crystal's structure or ground state is in some doubt; see the notes after the results.", "values": {"host_band_gap_eV": 4.7, "stable_charges": [1, -1], "transition_levels": [{"charges": "+1/-1", "above_valence_band_eV": 3.19, "below_conduction_band_eV": 1.51}]}, "structure": {"cell": {"a": 10.173, "b": 6.392, "c": 12.491, "beta": 102.99}, "sites": [["Ba", "4e", 0.1276, 0.0936, 0.3765], ["Bi", "4e", 0.273, 0.6493, 0.6283], ["Bi", "4e", 0.4834, 0.178, 0.6169], ["B", "4e", 0.0063, 0.1094, 0.1048], ["B", "4e", 0.1971, 0.1292, 0.659], ["B", "4e", 0.2166, 0.5842, 0.3276], ["B", "4e", 0.3879, 0.2049, 0.8297], ["O", "4e", 0.0556, 0.5818, 0.6374], ["O", "4e", 0.0889, 0.2353, 0.5766], ["O", "4e", 0.1264, 0.6641, 0.3996], ["O", "4e", 0.1323, 0.0083, 0.73], ["O", "4e", 0.2733, 0.5024, 0.0966], ["O", "4e", 0.2874, 0.7272, 0.7982], ["O", "4e", 0.2889, 0.2124, 0.2257], ["O", "4e", 0.313, 0.0653, 0.8885], ["O", "4e", 0.4385, 0.124, 0.4054], ["O", "4e", 0.4959, 0.0965, 0.7901]], "relaxed_in": "r²SCAN", "starting_structure": "a calculated one from the Materials Project"}, "ground_state": {"method": "r²SCAN", "program": "our DFT code", "energy_above_hull_meV_per_atom": 0, "magnetic_order": "none"}, "notes_on_the_results": {"notes": ["VASP then ran HSE06 on three of the defect's structures and on the perfect cell, with the atoms held. Those are the states that were stable in r²SCAN or might become so, and the hybrid hasn't tested any other charge. The valence-band top is the perfect cell's highest level, moved by r²SCAN's step from its k-point to the true top, and the gap of 4.7 eV is HSE06's by our DFT code. These values leave out spin–orbit coupling, which narrows the ground state's gap by 0.41 eV.", "As the Fermi level rises through the gap, the defect's charge goes from +1 to −1. (+1/−1) lies 3.19 eV above the valence-band top and 1.51 eV below the conduction-band bottom. It takes more than one electron at once (negative U), and there the charge 0 lies 0.63 eV higher.", "Counting from the valence-band top, the study from r²SCAN's energies, in the same gap, has (+1/−1) at 3.12 eV.", "At a charge of +1, it has 1 O at 1.06 Å. At a charge of −1, it has 2 Bi at 1.95 to 2.10 Å.", "The remaining notes are on the crystal's structure and ground state.", "The ground state's band edges weren't searched for again with spin–orbit coupling, so its gap with that may be too wide.", "Without spin–orbit coupling, a wide gap in r²SCAN of an oxide of Bi is typically within about 10% of the measured edge of absorption."]}, "run_times": {"this_property": ["Our DFT code, r²SCAN single point (68 atoms, 18 k-points): 20 s on 16 vCPUs (AMD EPYC).", "Our DFT code, HSE06 single point with band energies (68 atoms, 12 k-points, bands at 2 k-points): 6.1 min on 32 vCPUs (AMD EPYC).", "Our DFT code, r²SCAN single point with band energies (68 atoms, 30 k-points, bands at 4 k-points): 18 s on 16 vCPUs (AMD EPYC).", "Our DFT code, r²SCAN DFPT Γ-point phonons, permittivity and Born charges with their ground state (68 atoms, 18 k-points, further k-points of its own for the field's response): 7.0 min on 16 vCPUs (AMD EPYC).", "pydefect, finite-size charge corrections, 13 runs: 2 to 5 s each on 4 vCPUs, summing to 46 s.", "Its runs, timed or not, include those on the perfect crystal, and the semilocal search for the defect's structures."]}}